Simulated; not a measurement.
{"material": "amorphous SiO₂/largely crystalline HfO₂ with an oxide layer of Tm, at 10.9×10¹⁴ cations/cm²", "family": "thinner and thicker dipole layers between amorphous silica and largely crystalline hafnia", "design": {"dopant": "Tm", "codopant": null, "share": 50, "cations": 12}, "added_cations_1e14_per_cm2": {"Tm": 10.88}, "method": "Learned potentials made this structure. NEP89 quenched the two films, and PET-MAD relaxed them, and then, with every mass set to 25 u, melted the middle of the stack at 5000 K, held it at 3200 K for 4.5 ps, cooled it to 1400 K in 9 ps and then to 100 K, and relaxed it. r²SCAN in our DFT code at 500 eV (PAW, Γ point, dipole correction) then relaxed it for up to 12 steps, towards 0.12 eV/Å. Atoms tagged 0 stayed where the potentials put them, and those tagged 2 moved as one body. The undoped stacks' and crystalline oxides' values were calculated beforehand in our DFT code, with the same PAW files. A threshold shift is the vacuum step of a blank, which is the same stack with a layer of HfO₂, less this stack's. The learned potential is poor for open 4f shells, so it melted Lu in place of Tm, and only the DFT relaxation tells the two apart. There Tm is trivalent, with its 4f electrons held in the core, so their levels are left out of the gap. The blank's layer has as many cations as this one. What HSE06 adds to the blank is taken from a blank with eight. No cell was tested for whether bonds still join the silica to the hafnia.", "check_against_measurements": "At this dose the method failed its check. With La, Al and Y, mean shifts from the blank were 0.37 V off, where predicting no shift gives 0.29, though the three came out in the measured order. From the stack with no layer, which wasn't the check's zero, they were 0.20 V off. The measured values were interpolated or scaled from other doses, and the other elements and quantities are unchecked at this one. No measured shift was compared for Tm.", "limits": "There is no silicon channel, gate metal or fixed charge, and the layer was put at the interface by hand. The potentials have no explicit long-range electrostatics. PET-MAD's energies favour large dipoles more than r²SCAN's do, so it probably exaggerates differences between layers. The slab's free faces can set its gap. The melt's height is fixed by an assumed volume for each oxide, which the added thickness mostly repeats.", "note": "This is one small glass. Its step scatters from glass to glass by 0.6 to 1.2 V, depending on the layer, so only the mean of many is a prediction. A state's shares are as our DFT code divides it among the atoms, and another division would give other shares.", "caution": "Some of these results are doubtful; see the notes after them.", "zero_of_the_shifts": "The blank only adds HfO₂ to HfO₂, which should shift nothing, yet its vacuum step lies 0.41 ± 0.05 V from that of the stack with no layer, for an unknown cause. So the zero of these shifts is unsure by about that much, and those from the blank were mostly more negative than the measured ones. This layer's mean shift is negative from the blank and positive from the stack with no layer, so the calculation doesn't show which way it moves a threshold.", "threshold_shift_of_all_cells_V": {"mean": -0.392, "standard_error": 0.08, "cells": 128, "mean_from_the_stack_with_no_layer": 0.018}, "r2SCAN": {"vacuum_step_hafnia_less_silica_eV": -1.53, "slab_gap_eV": 4.355, "highest_filled_state_shares": {"O": 0.94, "Si": 0.0, "Hf": 0.04, "Tm": 0.02}, "lowest_empty_state_shares": {"O": 0.43, "Si": 0.0, "Hf": 0.53, "Tm": 0.03}, "threshold_shift_V": -0.31, "largest_force_left_eV_per_angstrom": 0.09, "dopants": {"Tm": {"effective_coordination_number": 5.03, "oxygen_bond_angstrom": 2.194, "share_of_its_oxygens_on_Si": 0.44, "share_of_its_oxygens_on_Hf": 0.56}}, "Si_O_Si_bridges": 39, "oxygens_on_one_Si": 18, "O_O_bonds": 0}, "structure_from_the_learned_potentials": {"cell_angstrom": [10.5, 10.5, 30.0], "elements": "O O O O O Si Si O O O O O O O Si O O Si O O O Si Si Si Si O O Si O O O Si O Si O O O O O O O Si O O O Si O Si O O Si Si O O Si O Si O O Si Si O O O Si O Si O O Si O Si O O O O Hf Hf O Hf Hf O O O O O O O O Hf O O Hf Hf O Hf O Hf Hf O O O Hf O Hf Hf O Hf O Hf O O O O Hf O Hf Hf O Hf O Hf O Hf O O O O O O O O O O O O O O O Hf Hf Hf O O Tm Tm O O Tm O O O O O O O Tm Tm Tm Tm O Tm Tm Tm Tm O O O O O O O Tm O", "tags": "000100001100000111100001011101001111100100100110101111101101001110011110211212212211111222212122211111211222112122121222111211122212112221212112111111111111111111111111111111", "positions_angstrom": [[8.595, 2.858, 5.008], [7.49, 2.323, 7.318], [4.572, 2.184, 7.602], [5.177, 6.097, 11.245], [8.938, 7.068, 8.259], [7.246, 3.088, 5.909], [4.482, 1.883, 6.013], [7.182, 4.684, 6.191], [9.481, 9.505, 14.756], [4.933, 0.038, 9.139], [0.291, 10.341, 7.672], [3.583, 8.041, 5.556], [9.866, 8.601, 5.966], [5.073, 6.066, 6.12], [10.054, 2.414, 5.61], [3.429, 4.857, 9.714], [3.754, 4.204, 12.238], [4.606, 1.639, 9.117], [2.88, 0.898, 12.328], [5.875, 2.416, 5.329], [7.478, 7.368, 6.157], [3.532, 6.531, 6.16], [8.811, 2.454, 8.24], [5.502, 7.684, 10.933], [6.568, 6.095, 6.694], [8.768, 3.534, 9.46], [2.531, 9.702, 14.347], [3.069, 4.989, 17.512], [2.935, 6.519, 7.68], [3.1, 1.757, 9.827], [10.207, 0.818, 5.272], [3.209, 9.513, 6.143], [7.489, 3.71, 11.96], [10.299, 10.158, 11.451], [2.52, 6.48, 11.743], [2.656, 4.302, 18.973], [8.963, 1.112, 9.133], [2.65, 5.409, 5.346], [6.499, 6.269, 8.315], [5.672, 2.369, 10.019], [4.184, 0.282, 5.768], [2.167, 3.931, 5.887], [1.05, 5.881, 9.358], [8.343, 9.506, 7.785], [10.048, 2.59, 7.22], [7.71, 6.727, 9.327], [1.63, 5.69, 17.184], [9.527, 10.202, 8.682], [8.421, 5.792, 10.451], [0.786, 3.398, 5.184], [3.653, 5.478, 11.198], [2.252, 0.76, 13.861], [9.84, 9.352, 10.06], [2.645, 9.712, 10.26], [2.348, 0.719, 10.812], [2.064, 4.099, 7.521], [3.827, 9.364, 9.188], [3.736, 6.613, 14.665], [1.741, 9.798, 5.548], [9.575, 0.44, 14.008], [8.673, 8.107, 6.99], [3.147, 9.31, 7.746], [0.581, 8.989, 12.238], [4.493, 8.006, 9.685], [10.182, 5.054, 13.327], [3.262, 2.797, 5.482], [2.335, 5.307, 8.592], [7.009, 7.836, 10.292], [0.738, 0.866, 10.876], [8.635, 4.236, 10.922], [9.149, 0.293, 12.414], [0.245, 10.005, 6.082], [4.029, 2.801, 24.926], [5.146, 2.7, 21.331], [5.569, 4.468, 14.681], [1.588, 2.8, 24.986], [3.857, 1.07, 20.882], [2.737, 4.55, 24.561], [9.237, 8.05, 22.972], [9.07, 1.07, 20.86], [0.149, 6.299, 23.462], [9.278, 9.805, 24.922], [10.459, 2.739, 21.278], [5.181, 6.363, 21.241], [8.674, 1.494, 14.829], [9.914, 7.082, 15.909], [2.642, 2.862, 21.044], [9.277, 2.804, 24.924], [6.836, 2.802, 24.979], [2.736, 1.05, 24.56], [6.517, 1.052, 23.161], [5.2, 0.993, 19.25], [7.983, 4.551, 24.553], [1.195, 2.782, 19.639], [1.588, 9.798, 24.985], [0.15, 2.802, 23.456], [9.24, 1.058, 22.968], [5.442, 6.082, 15.865], [1.014, 9.854, 19.482], [7.858, 9.925, 20.673], [10.427, 6.203, 21.284], [9.997, 4.3, 11.874], [2.736, 8.049, 24.562], [6.106, 7.906, 15.314], [9.046, 4.564, 20.812], [5.398, 6.302, 23.452], [6.513, 4.552, 23.162], [7.984, 8.051, 24.554], [2.816, 6.494, 20.496], [8.43, 1.654, 16.989], [3.989, 1.052, 22.974], [0.014, 8.143, 19.268], [6.837, 6.302, 24.977], [4.03, 9.804, 24.932], [6.824, 9.885, 18.974], [3.988, 8.056, 22.975], [4.118, 8.116, 20.856], [7.986, 1.052, 24.551], [1.265, 1.051, 23.17], [0.152, 9.799, 23.455], [7.583, 8.032, 18.754], [6.504, 2.797, 19.752], [0.008, 4.431, 19.316], [5.399, 2.802, 23.453], [4.923, 8.795, 18.958], [5.218, 4.346, 19.403], [7.793, 10.123, 17.178], [1.263, 4.552, 23.175], [1.59, 6.299, 24.992], [4.032, 6.302, 24.928], [7.883, 6.186, 20.778], [6.837, 9.802, 24.98], [7.809, 1.379, 18.997], [10.441, 1.098, 19.252], [9.234, 4.558, 22.969], [3.986, 4.556, 22.972], [9.278, 6.301, 24.933], [2.931, 2.048, 14.571], [1.265, 8.046, 23.173], [3.728, 10.22, 18.048], [5.398, 9.803, 23.456], [3.848, 4.651, 20.795], [10.415, 9.933, 21.307], [6.514, 8.053, 23.163], [0.535, 8.171, 14.396], [4.814, 2.144, 15.624], [8.984, 4.744, 14.373], [4.527, 0.192, 16.38], [1.05, 6.299, 19.385], [5.804, 1.969, 13.727], [5.217, 8.547, 12.241], [10.365, 6.624, 12.952], [2.562, 1.165, 19.094], [2.698, 9.63, 20.593], [7.146, 6.059, 16.929], [3.507, 3.927, 16.368], [8.98, 7.998, 20.799], [10.286, 4.954, 16.246], [0.683, 7.106, 10.99], [8.06, 8.048, 16.442], [4.307, 6.067, 17.586], [5.481, 2.984, 11.934], [3.087, 4.546, 14.248], [7.423, 3.274, 14.339], [6.604, 6.037, 19.058], [2.03, 9.315, 17.814], [5.106, 9.863, 21.391], [9.823, 3.005, 16.946], [7.784, 4.23, 19.147], [0.629, 0.952, 13.937], [6.835, 2.612, 16.44], [7.878, 2.752, 21.222], [4.422, 8.57, 14.134], [0.964, 4.687, 14.296]]}, "structure_after_r2SCAN": {"cell_angstrom": [10.5, 10.5, 30.0], "elements": "O O O O O Si Si O O O O O O O Si O O Si O O O Si Si Si Si O O Si O O O Si O Si O O O O O O O Si O O O Si O Si O O Si Si O O Si O Si O O Si Si O O O Si O Si O O Si O Si O O O O Hf Hf O Hf Hf O O O O O O O O Hf O O Hf Hf O Hf O Hf Hf O O O Hf O Hf Hf O Hf O Hf O O O O Hf O Hf Hf O Hf O Hf O Hf O O O O O O O O O O O O O O O Hf Hf Hf O O Tm Tm O O Tm O O O O O O O Tm Tm Tm Tm O Tm Tm Tm Tm O O O O O O O Tm O", "tags": "000100001100000111100001011101001111100100100110101111101101001110011110211212212211111222212122211111211222112122121222111211122212112221212112111111111111111111111111111111", "positions_angstrom": [[8.595, 2.858, 5.008], [7.49, 2.323, 7.318], [4.572, 2.184, 7.602], [5.297, 6.201, 11.201], [8.938, 7.068, 8.259], [7.246, 3.088, 5.909], [4.482, 1.883, 6.013], [7.182, 4.684, 6.191], [9.784, 9.547, 14.676], [5.029, 0.042, 9.082], [0.291, 10.341, 7.672], [3.583, 8.041, 5.556], [9.866, 8.601, 5.966], [5.073, 6.066, 6.12], [10.054, 2.414, 5.61], [3.504, 4.911, 9.662], [3.923, 4.269, 12.154], [4.75, 1.649, 9.098], [3.039, 0.914, 12.329], [5.875, 2.416, 5.329], [7.478, 7.368, 6.157], [3.532, 6.531, 6.16], [8.811, 2.454, 8.24], [5.593, 7.796, 10.884], [6.568, 6.095, 6.694], [8.882, 3.577, 9.407], [2.655, 9.709, 14.314], [3.616, 5.181, 17.156], [2.935, 6.519, 7.68], [3.3, 1.816, 9.894], [10.207, 0.818, 5.272], [3.209, 9.513, 6.143], [7.693, 3.68, 11.9], [10.464, 10.225, 11.372], [2.669, 6.519, 11.734], [3.22, 4.531, 18.62], [8.96, 1.112, 9.141], [2.65, 5.409, 5.346], [6.499, 6.269, 8.315], [5.882, 2.387, 9.906], [4.184, 0.282, 5.768], [2.167, 3.931, 5.887], [1.067, 5.871, 9.371], [8.343, 9.506, 7.785], [10.048, 2.59, 7.22], [7.719, 6.738, 9.314], [2.184, 5.844, 16.749], [9.527, 10.202, 8.682], [8.399, 5.802, 10.443], [0.786, 3.398, 5.184], [3.794, 5.541, 11.121], [2.411, 0.773, 13.855], [9.953, 9.376, 10.036], [2.742, 9.766, 10.239], [2.491, 0.773, 10.819], [2.064, 4.099, 7.521], [3.899, 9.398, 9.15], [4.168, 6.929, 14.55], [1.741, 9.798, 5.548], [9.783, 0.465, 13.886], [8.673, 8.107, 6.99], [3.147, 9.31, 7.746], [0.8, 9.112, 12.174], [4.55, 8.033, 9.641], [10.445, 5.157, 13.202], [3.262, 2.797, 5.482], [2.335, 5.307, 8.592], [7.089, 7.921, 10.225], [0.879, 0.954, 10.815], [8.791, 4.281, 10.862], [9.292, 0.3, 12.327], [0.245, 10.005, 6.082], [4.735, 2.996, 24.507], [5.815, 2.854, 20.928], [5.978, 4.717, 14.342], [2.294, 2.995, 24.567], [4.472, 1.263, 20.459], [3.443, 4.744, 24.142], [9.943, 8.244, 22.553], [9.705, 1.28, 20.48], [0.854, 6.494, 23.043], [9.984, 9.999, 24.503], [11.137, 2.976, 20.837], [5.812, 6.557, 20.816], [8.839, 1.532, 14.624], [10.372, 7.173, 15.83], [3.287, 3.007, 20.571], [9.983, 2.998, 24.506], [7.542, 2.996, 24.56], [3.442, 1.244, 24.141], [7.223, 1.247, 22.742], [5.736, 1.135, 18.794], [8.689, 4.746, 24.134], [1.787, 2.965, 19.171], [2.293, 9.992, 24.566], [0.856, 2.996, 23.037], [9.946, 1.252, 22.549], [5.979, 6.309, 15.54], [1.644, 10.062, 19.152], [8.55, 10.116, 20.452], [11.104, 6.383, 20.834], [10.171, 4.374, 11.775], [3.442, 8.243, 24.143], [6.624, 8.123, 15.038], [9.708, 4.764, 20.387], [6.104, 6.496, 23.033], [7.219, 4.747, 22.743], [8.69, 8.245, 24.135], [3.419, 6.71, 20.104], [8.778, 1.747, 16.706], [4.695, 1.247, 22.555], [0.562, 8.403, 18.88], [7.543, 6.497, 24.558], [4.736, 9.999, 24.512], [7.342, 10.047, 18.867], [4.694, 8.25, 22.556], [4.707, 8.293, 20.464], [8.692, 1.247, 24.132], [1.971, 1.245, 22.751], [0.858, 9.994, 23.036], [8.15, 8.222, 18.578], [7.139, 3.019, 19.358], [0.599, 4.657, 18.772], [6.105, 2.996, 23.034], [5.52, 8.872, 18.607], [5.79, 4.52, 19.037], [8.125, 10.278, 16.983], [1.969, 4.747, 22.756], [2.295, 6.494, 24.574], [4.738, 6.496, 24.51], [8.513, 6.329, 20.467], [7.543, 9.997, 24.561], [8.375, 1.502, 18.764], [11.044, 1.271, 18.868], [9.94, 4.752, 22.55], [4.691, 4.75, 22.553], [9.984, 6.495, 24.514], [3.148, 1.925, 14.674], [1.971, 8.24, 22.754], [4.339, 10.262, 17.678], [6.104, 9.997, 23.037], [4.436, 4.852, 20.4], [11.124, 10.143, 20.93], [7.22, 8.247, 22.744], [0.908, 8.22, 14.271], [5.099, 2.197, 15.454], [9.304, 4.832, 14.303], [4.974, 0.056, 15.886], [1.669, 6.59, 18.912], [6.042, 2.059, 13.62], [5.352, 8.741, 12.134], [10.55, 6.728, 12.814], [3.119, 1.274, 18.615], [3.356, 9.886, 20.304], [7.639, 6.266, 16.652], [3.984, 4.072, 16.049], [9.585, 8.166, 20.416], [10.654, 5.021, 16.157], [0.874, 7.259, 10.898], [8.533, 8.257, 16.218], [4.847, 6.239, 17.26], [5.639, 3.026, 11.825], [3.412, 4.984, 14.097], [7.703, 3.421, 14.156], [7.157, 6.246, 18.774], [2.754, 9.174, 17.671], [5.856, 10.031, 20.922], [10.271, 2.977, 16.645], [8.388, 4.445, 18.754], [0.802, 1.04, 13.837], [7.156, 2.767, 16.339], [8.542, 2.987, 20.833], [4.817, 8.954, 14.14], [1.275, 4.848, 14.113]]}, "notes_on_the_results": {"known_limit": "Where our DFT code holds a lanthanide's 4f shell in the core, it uses pslibrary's PAW files with an added f projector. That projector was set by agreement with VASP, so a repeat in VASP isn't wholly independent. "}, "run_times": ["melt and quench of 2 cells with the learned potential PET-MAD, 64 runs (174 atoms): 3,238 to 5,021 s each on 4 vCPUs (AMD EPYC).", "r²SCAN relaxation in our DFT code, 128 runs (174 atoms): 156 to 1,093 s each on 16 vCPUs (AMD EPYC, Intel Xeon).", "HSE06 single point in our DFT code, 4 runs (174 atoms): 609 to 1,750 s each on 16 vCPUs (AMD EPYC, Intel Xeon)."]}